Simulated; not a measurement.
{"formula": "C12H10CdN2O4", "space_group": "I4_122", "property": "refractive index and optical absorption", "method": {"name": "r²SCAN+rVV10 by independent particles, moved to HSE06's gap, without excitons, local fields, phonons or spin–orbit coupling", "program": "dft", "known_error": "In our tests on 54 crystals with direct gaps over 1.2 eV, it missed the refractive index measured below the gap by 3% on average, while Abbe numbers were about a quarter too high, and absorption near the edge was often only half the measured."}, "notes": ["Local fields, which are strong in a molecule or a molecular ion, would lower the index most along its bonds, and can halve the birefringence, though they hardly changed a carbonate's.", "Coordinates of k are in the reciprocal axes of the conventional cell.", "The remaining notes are on the crystal's structure and ground state.", "The gap in r²SCAN+rVV10 is typically 20 to 30% too narrow, by our tests."], "values": {"refractive_index_at_long_wavelengths": 1.73, "electronic_permittivity": 2.99, "refractive_index_at_589_nm": 1.77, "refractive_index_at_589_nm_by_polarisation": {"across c": 1.85, "along c": 1.58}, "birefringence_at_long_wavelengths": 0.25, "birefringence_at_589_nm": 0.277, "abbe_number": 27, "onset_of_direct_absorption_at_1_per_μm_eV": 4.27, "onset_above_band_gap_eV": 0.25, "onset_of_direct_absorption_at_10_per_μm_eV": 5.04, "direct_absorption_at_589_nm_per_μm": 0, "efficiency_of_an_ideal_solar_cell_0.5_μm_thick_by_direct_absorption_percent": 0.0}, "structure": {"cell": {"a": 8.242, "c": 17.449}, "sites": [["N", "8d", 0.199, 0.199, 0], ["H", "8f", 0.0429, 0.25, 0.125], ["H", "16g", 0.0438, 0.133, 0.2964], ["H", "16g", 0.0927, 0.7521, 0.7049], ["Cd", "4a", 0, 0, 0], ["C", "8d", 0.437, 0.437, 0], ["C", "8f", 0.9086, 0.25, 0.125], ["C", "16g", 0.0277, 0.2203, 0.5246], ["C", "16g", 0.1511, 0.166, 0.725], ["O", "16g", 0.1415, 0.6612, 0.3367]], "relaxed_in": "r²SCAN+rVV10", "starting_structure": "a measured one from the Crystallography Open Database"}, "ground_state": {"method": "r²SCAN+rVV10", "program": "dft", "energy_above_hull_meV_per_atom": 193, "magnetic_order": "none"}, "notes_on_the_results": {"notes": ["Every transition is moved up by 1.19 eV, which makes the least direct gap 4.10 eV, as in HSE06. The band gap in HSE06 is 4.02 eV, and without phonons nothing is absorbed between the two.", "The transition across r²SCAN+rVV10's least direct gap, at a point near k = (0, 0, 0.67), is forbidden or nearly so: its Kane energy 2|p|²/m is under 0.01 eV. The first transition at that point whose mean Kane energy is 1 eV or more lies 1.19 eV higher.", "The polarisations' onsets lie close together: their spread, from where one reaches 1 per μm to where all do, is 0.03 eV.", "Up to 11 eV, the mean ε₂, smoothed, has peaks of 3.6 at 5.7 eV, 4.4 at 6.9 eV and 3.2 at 8.0 eV.", "The onsets share the error of HSE06's gap. In our tests on crystals other than halides to which it gave 4 to 6 eV, HSE06 missed 14 measured band gaps by 0.4 eV on average, nearly always too narrow, and 28 edges of absorption by as much, either way."]}, "run_times": {"this_property": ["HSE06 single point with band energies (58 atoms, 16 k-points, bands at 3 k-points): 57 s on 16 vCPUs (AMD EPYC).", "r²SCAN+rVV10 single point with independent-particle optics, 2 runs (58 atoms, 32 k-points): 32 s (1 k-point for the optics, 82 empty bands) and 3.3 min (142 empty bands) on 16 vCPUs (AMD EPYC).", "Together these used 77 vCPU-minutes."]}}